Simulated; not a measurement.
{"formula": "CaMgSi2O6", "space_group": "C2/c", "property": "vacancy", "of": {"defect": "Ca vacancy", "charge": 0}, "method": {"name": "r²SCAN supercell, relaxed in a fixed cell", "program": "dft", "known_error": "In 25 pure metals the vacancy's energy was 0.3 eV from the measured one on average and up to 1.1 eV off, and five vacancies other than O's in compounds with a gap were 0.2 to 1.1 eV too low; no alloy or metallic compound was checked, and of magnetic compounds only two oxides, whose O vacancies were 0.3 and 0.9 eV too high."}, "notes": ["It is in a supercell of 120 atoms that repeats every 10.3 Å.", "In the compound the chemical potential of Ca is at most its element's, and wherever it is lower, the vacancy costs less by as much.", "Only the neutral defect was calculated, though in a crystal with a gap a charged one may cost less.", "The remaining notes are on the crystal's structure and ground state.", "The gap in r²SCAN is typically 20 to 30% too narrow, by our tests."], "caution": "Some of these results are doubtful; see the notes after them.", "structure": {"cell": {"a": 9.759, "b": 8.907, "c": 5.26, "beta": 105.98}, "sites": [["Ca", "4e", 0, 0.1993, 0.25], ["Mg", "4e", 0, 0.5913, 0.25], ["Si", "8f", 0.2136, 0.0935, 0.7691], ["O", "8f", 0.1157, 0.4123, 0.1425], ["O", "8f", 0.1382, 0.2505, 0.6798], ["O", "8f", 0.1494, 0.0174, 0.0028]], "relaxed_in": "r²SCAN", "starting_structure": "a measured one from the Crystallography Open Database"}, "values": {"formation_energy_with_its_atom_put_in_its_element_eV": 10.88, "the_same_with_no_atom_moved_eV": 11.55, "element_as": "fcc Ca (space group Fm-3m)", "change_of_net_moment_muB": 2.0}, "ground_state": {"method": "r²SCAN", "program": "dft", "energy_above_hull_meV_per_atom": 0, "magnetic_order": "none"}, "notes_on_the_results": {"notes": ["Relaxing moves the nearest atoms: 8 O by between 0.01 Å inwards and 0.16 Å outwards.", "The crystal's gap in r²SCAN is 5.96 eV, and the vacancy leaves 2.0 empty states in it, about 0.3 eV above the valence band.", "Many real oxides, nitrides and halides trap a hole on one or two anions beside a cation's vacancy, and a functional without exact exchange tends to spread it. So such a vacancy's empty levels may lie much deeper in the gap, and nothing here shows that it is a shallow acceptor.", "A learned potential (PET-OMat) gave DFT its first guess, and found no other low minimum by pushing the atoms around this vacancy. Four further starting structures for DFT had a new bond between two of the vacancy's anions. Those gave no clearly lower form.", "The remaining notes are on the crystal's structure and ground state.", "Learned potentials relaxed some other structures of this formula and put them higher, and DFT didn't calculate them, so one may still be lower."]}, "run_times": {"this_property": ["The learned potential PET-OMat, relaxations of a supercell with a vacancy (119 atoms, 1 defect position): 2.5 min on 16 vCPUs (AMD EPYC).", "r²SCAN relaxation in a fixed cell, 11 runs (4 k-points): from 31 s (120 atoms, 5 steps) to 2.0 min (119 atoms, spin-polarised, 10 steps) on 16 vCPUs (AMD EPYC), summing to 13 min.", "r²SCAN single point, 23 runs (119 atoms, spin-polarised): from 33 s (4 k-points) to 2.0 min (12 k-points) on 16 vCPUs (AMD EPYC), summing to 18 min.", "r²SCAN single point, 2 runs (20 atoms): 9 s (24 k-points) and 27 s (72 k-points) on 4 vCPUs (AMD EPYC).", "Together these used 8.9 vCPU-hours.", "Its runs, timed or not, include those on the perfect crystal, but not any shared ones behind its element's energy."]}}